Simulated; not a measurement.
{"formula": "MnAu6In", "space_group": "P4/mmm", "property": "orbital make-up of the electronic states", "method": {"name": "r²SCAN, with Löwdin's projections of the states", "program": "our DFT code", "known_error": "In our tests on 61 crystals, our DFT code and VASP agreed within 0.05 eV on a centre and 1 point on a share nine times in ten, but another choice of orbitals often changes a share by 10 to 60% of itself, and typically moves a centre by 0.1 eV, or by 0.3 for an early metal's d and 0.7 for a metal's p."}, "notes": ["Our DFT code projects the states on free atoms' orbitals, made orthogonal by Löwdin's method, and our own script averages over energy, so counts and shares are approximate.", "A shell's centre is the mean energy of the middle 80% of its filled states, over all its element's atoms, and its marks are the means around their 10% and 90% points. Its count includes its share of the bonds, so a formally empty shell has one too.", "Energies are from the Fermi level, and states are counted down to −12 eV, or −17 for In 5s and In 5p. A shell may have gaps between its marks, so its centre is a mean and needn't be a level. Weight in a distant band can pull a mark far out, and the centre too.", "Densities of states are of both spins, and are converged to about 5%, except beside narrow peaks and in dips. Those at the Fermi level are averaged over about 0.1 eV, so beside a steep edge they take in its tail.", "These states are calculated without spin–orbit coupling, which would split Au 5d and In 5p.", "The remaining notes are on the crystal's structure and ground state.", "r²SCAN can give a metal moments that are too large, or that the real one lacks, and can choose the wrong order."], "caution": "Some of these results are doubtful; see the notes after them.", "values": {"filled_shells": {"Mn 3d": {"electrons_per_atom": 5.4, "centre_eV": -3.78, "lower_mark_eV": -5.8, "upper_mark_eV": -2.3}, "Au 5d": {"electrons_per_atom": 9.7, "centre_eV": -4.75, "lower_mark_eV": -6.5, "upper_mark_eV": -2.9}, "In 5s": {"electrons_per_atom": 1.4, "centre_eV": -6.17, "lower_mark_eV": -9.3, "upper_mark_eV": -1.4}, "In 5p": {"electrons_per_atom": 2.5, "centre_eV": -4.21, "lower_mark_eV": -7.8, "upper_mark_eV": -0.5}}, "states_at_the_fermi_level_per_eV_per_atom": 0.35, "mean_states_per_eV_per_atom_in_ranges_from_the_fermi_level": {"−1.5 to 0 eV": 0.3, "−0.3 to 0 eV": 0.35, "0 to 0.3 eV": 0.35, "0 to 1.5 eV": 0.4}, "shares_at_the_fermi_level_percent": {"Au 5d": 21, "In 5p": 19, "Mn 3d": 11, "In 5s": 4, "the rest": 44}, "states_at_the_fermi_level_per_eV_per_atom_of_its_element": {"Mn 3d": 0.32, "Au 5d": 0.1, "In 5s": 0.12, "In 5p": 0.54}}, "structure": {"cell": {"a": 4.153, "c": 8.237}, "sites": [["Mn", "1a", 0, 0, 0], ["Au", "1c", 0.5, 0.5, 0], ["Au", "1d", 0.5, 0.5, 0.5], ["Au", "4i", 0, 0.5, 0.2408], ["In", "1b", 0, 0, 0.5]], "relaxed_in": "r²SCAN", "starting_structure": "a calculated one from the Alexandria database"}, "ground_state": {"method": "r²SCAN", "program": "our DFT code", "energy_above_hull_meV_per_atom": 39, "magnetic_order": "antiferromagnetic"}, "notes_on_the_results": {"notes": ["Within 1.5 eV of the Fermi level the density of states, per eV and atom and averaged over about 0.1 eV, is highest (0.62) at the upper end of that range. Within 1.5 eV of the Fermi level it is lowest (0.14) at −1.45 eV.", "The rest of the states lies in shells that aren't named, such as most elements' outer s, or in no orbital, as between the atoms. At the Fermi level it is so large that the named shells are a poor description. Most metals' empty p shells aren't projected on, so their neighbours' counts and shares take in part of that weight."]}, "run_times": {"this_property": ["Our DFT code, r²SCAN single point with density of states (16 atoms, 225 k-points, 1,296-point k-mesh for the density of states, spin-polarised): 82 s on 16 vCPUs (AMD EPYC)."]}}